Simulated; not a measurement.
{"formula": "La8GeSb3Te4", "space_group": "R-3m", "property": "Bader charges", "method": {"name": "r²SCAN+rVV10, with Bader's analysis of the density", "program": "our DFT code", "known_error": "In our tests on over 100 crystals, our DFT code's and VASP's mean charges of an element differed by 0.01 e in the median, and by about 0.3 e at most, in perchlorates, where our DFT code's match a calculation with all the electrons."}, "notes": ["A Bader charge is not an oxidation state: in a salt it's usually smaller, and in an alloy it also counts how the atoms share the space.", "Our own script averages the atoms' charges, and gives any maximum of the density on a bond between two like atoms of a non-metal or metalloid to those atoms.", "Electrons between the atoms, as in an electride, count as an atom's unless the density has a maximum there.", "The values leave out spin–orbit coupling."], "values": {"mean_charges_e": {"La": 1.56, "Ge": -1.94, "Sb": -1.69, "Te": -1.37}, "mean_basin_volumes_Å3": {"La": 24.6, "Ge": 39.0, "Sb": 43.7, "Te": 43.9}}, "structure": {"cell": {"a": 9.145, "c": 22.468}, "sites": [["La", "6c", 0, 0, 0.2528], ["La", "18h", 0.1613, 0.8387, 0.0782], ["Ge", "3a", 0, 0, 0], ["Sb", "9e", 0.5, 0, 0], ["Te", "3b", 0, 0, 0.5], ["Te", "9d", 0.5, 0, 0.5]], "relaxed_in": "r²SCAN+rVV10", "starting_structure": "a calculated one from the Alexandria database"}, "ground_state": {"method": "r²SCAN+rVV10", "program": "our DFT code", "energy_above_hull_meV_per_atom": 5, "magnetic_order": "none"}, "run_times": {"this_property": ["Our DFT code, r²SCAN+rVV10 single point with Bader charges (16 atoms, 432 k-points): 34 s on 16 vCPUs (AMD EPYC)."]}}